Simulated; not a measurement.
{"fragment": "cyclo[CH(CH2CH3)CH2CH2CH2CH2]", "formula": "C7H14", "face": "CoAl(110)", "about": "Part of a network of reactions for the thermal atomic layer deposition of CoAl on itself. The slab was cut from the crystal at rev-vdW-DF2's lattice (a = 2.839 Å), and is 6.2 Å thick, with its lowest 50% of atoms held and Al and Co outermost. It's the face that NiAl and RhAl have lowest in rev-vdW-DF2, and its surface energy is 5% above that of CoAl's own lowest, (210), at the middle of the film's range of chemical potentials. In rev-vdW-DF2's tests of this slab with Cl, CO and an adatom, a finer k-mesh than the energies' moved an energy of adsorption by up to 0.02 eV (0.8%), a wider cell (where the site was the same) by 0.006 eV (0.3%), and more held layers by 0.04 eV (1.9%), where the percentages are of those energies' mean size. The clean slab has no moment in rev-vdW-DF2, but r²SCAN+rVV10 has a magnetic state that is 41 meV an atom lower, which isn't used.", "method": "Plane-wave PAW DFT. rev-vdW-DF2 made the structures and vibrations, from starts that learned potentials proposed, and r²SCAN+rVV10, optB88-vdW and RPBE are single points on those structures. optB88-vdW is close kin to rev-vdW-DF2, so their agreement shows little, and RPBE has no dispersion, so it binds large fragments too weakly. A star marks what is adsorbed. Each fragment is alone in its cell on a clean face, where a film that grows is crowded and rough. Energies are electronic, with no zero-point energy unless they say so. The slab is Al32Co32, with its lowest 32 atoms held, in a cell of 0.91 nm² by 25 Å, with a dipole correction. Its k-mesh is 2×2 shifted for structures and 3×3 shifted for energies, which are extrapolated from a Gaussian smearing of 0.2 eV. Each energy had a search for lower electronic states. rev-vdW-DF2's also tested for a magnet, and the other methods have spin only where it found one. Free molecules and solids were relaxed in rev-vdW-DF2 too, in cells and meshes of their own, and each method has one cutoff for them and the slab. Atoms count as bonded within 1.22 times the sum of their covalent radii plus 0.1 Å, and hollows of different stacking aren't told apart. Wavenumbers are with the slab held still, so by the reduced mass the stretch of a bond to one of its atoms is too low, by up to about half where that atom is much the lighter.", "search": "The learned potential PET-MAD relaxed 112 starts, which were made by docking it at random sites. It then tried 96 changes to the lowest. Another learned potential relaxed 144 more starts. DFT relaxed 5 of the proposed structures.", "known_errors": ["Against 9 binding energies of H, O and small molecules on Ru, Rh and Ir, derived from measurements, the mean absolute error was 0.33 eV (29% of the mean size) in rev-vdW-DF2, 0.49 (43%) in r²SCAN+rVV10, 0.33 (29%) in optB88-vdW and 0.29 (25%) in RPBE. In rev-vdW-DF2, all of them were too strong. RPBE's error is mostly that of NH₃ and two alkanes, which it binds too weakly or not at all. In rev-vdW-DF2, 7 differences between them of over 0.2 eV (0.61 on average) were 25% off, and 100% had the right sign. So rev-vdW-DF2 missed our pass mark (0.2 eV and 25%, with differences under 50% off and 85% right in sign). Trends between faces are barely tested. No measured case had a halogen, a precursor or a large ligand, or was on Mo or a compound.", "A random 75 early fragments were searched again, about three times as hard and from another seed. In rev-vdW-DF2 that found a state over 0.1 eV lower (3% of a mean formation energy) in 6 of them, by at most 0.8 eV. The larger ones among them had had about 50 to 65 starts on PET-MAD, where later ones have 112."], "adsorption_energy_eV": {"reaction": "cyclo[CH(CH2CH3)CH2CH2CH2CH2](g) → cyclo[CH(CH2CH3)CH2CH2CH2CH2]*", "rev-vdW-DF2": -0.73, "r²SCAN+rVV10": -0.85, "optB88-vdW": -0.81, "RPBE": 0.46, "range": "1.31 eV, 184% of their mean size (0.12 eV without RPBE)", "signs": "differ, but only by RPBE's"}, "formation_energy_eV": {"reaction": "7 CH4(g) → cyclo[CH(CH2CH3)CH2CH2CH2CH2]* + 7 H2(g)", "rev-vdW-DF2": 3.91, "r²SCAN+rVV10": 4.42, "optB88-vdW": 3.85, "RPBE": 6.13, "range": "2.28 eV, 50% of their mean size (0.57 eV without RPBE)", "signs": "agree"}, "desorption": {"about": "Whole, by detailed balance with an ideal gas, assuming that every collision sticks with no barrier, on 15 sites a nm². It may react sooner. The adsorbate's atoms vibrate harmonically on a rigid slab, with imaginary modes and those under 50 cm⁻¹ raised to that, which understates the entropy of what is loosely bound.", "°C": [200, 300, 400], "rev-vdW-DF2_zero_point_change_on_adsorbing_eV": -0.07, "free_energy_of_adsorption_at_10_Pa_eV": {"rev-vdW-DF2": [0.52, 0.79, 1.05], "r²SCAN+rVV10": [0.4, 0.67, 0.93], "optB88-vdW": [0.44, 0.71, 0.97]}, "log10_rate_constant_per_s": {"rev-vdW-DF2": [9.5, 10.8, 11.7], "r²SCAN+rVV10": [8.2, 9.7, 10.8], "optB88-vdW": [8.6, 10.1, 11.1], "range": [1.3, 1.1, 0.9]}, "unbound_at_this_structure_or_too_weakly_bound_for_a_rate_in": ["RPBE"]}, "in_rev-vdW-DF2": {"bonded": "no bond to the slab", "bonds_to_the_slab_Å": "none, and the nearest contact is 2.05 Å", "own_bonds_Å": {"C1–C5": 1.52, "C5–C8": 1.52, "C8–H9": 1.14, "C8–C10": 1.53, "C10–C13": 1.52, "C13–C16": 1.54, "C8–C19": 1.54, "C16–C19": 1.55}, "bader_charge_e": -0.07, "bader_charges_e": {"C1": 0.01, "C5": 0.05, "C8": 0.04, "C10": 0.03, "C13": 0.02, "C16": 0.03, "C19": 0.02}, "work_function_eV": {"clean": 5.0, "with_it": 4.21}, "largest_move_of_a_slab_atom_Å": 0.06, "wavenumbers_cm-1": "35 47 58 71 87 125 128 150 200 225 267 389 422 528 600 735 746 792 837 879 904 921 926 954 999 1014 1025 1083 1107 1147 1152 1171 1197 1213 1226 1241 1250 1269 1281 1308 1320 1344 1364 1407 1420 1421 1429 1435 1448 2427 2576 2798 2893 2901 2917 2922 2926 2934 2954 2964 2974 2990 3006", "poses_and_their_eV_above_it_on_the_structures_mesh": [["no bond to the slab", 0.0], ["no bond to the slab", 0.05], ["no bond to the slab", 0.08]], "structure_Å": "C1 0.00 0.00 3.28; H2 0.19 0.06 2.18; H3 0.81 -0.61 3.71; H4 0.09 1.02 3.67; C5 -1.38 -0.58 3.55; H6 -2.16 0.08 3.12; H7 -1.57 -0.60 4.64; C8 -1.59 -2.00 3.03; H9 -1.49 -1.96 1.89; C10 -2.96 -2.60 3.34; H11 -3.78 -2.12 2.77; H12 -3.18 -2.45 4.41; C13 -2.79 -4.08 3.04; H14 -3.56 -4.73 3.48; H15 -2.87 -4.23 1.92; C16 -1.35 -4.42 3.49; H17 -1.36 -4.90 4.48; H18 -0.87 -5.14 2.81; C19 -0.60 -3.06 3.54; H20 0.33 -3.08 2.95; H21 -0.31 -2.82 4.58"}, "run_times": ["a search for a fragment's poses with the learned potential PET-MAD (85 atoms): 574 s on 16 vCPUs (AMD EPYC).", "relaxations with a learned potential, and not DFT (85 atoms): 35 s on one shared H100.", "rev-vdW-DF2 relaxation of a slab, 6 runs (64 to 85 atoms): 17 to 217 s each on 16 vCPUs (AMD EPYC).", "rev-vdW-DF2 single point on a slab, with a search for lower electronic states, 3 runs (64 to 85 atoms): 11 to 242 s each on 16 vCPUs (AMD EPYC).", "r²SCAN+rVV10 single point on a slab, with a search for lower electronic states, 2 runs (64 to 85 atoms): 66 to 103 s each on 16 vCPUs (AMD EPYC).", "optB88-vdW single point on a slab, with a search for lower electronic states, 2 runs (64 to 85 atoms): 23 to 54 s each on 16 vCPUs (AMD EPYC, Intel Xeon).", "RPBE single point on a slab, with a search for lower electronic states, 2 runs (64 to 85 atoms): 17 to 18 s each on 16 vCPUs (AMD EPYC).", "rev-vdW-DF2 force constants of an adsorbate by finite differences in the DFT code, 4 runs (85 atoms): 279 to 814 s each on 16 vCPUs (AMD EPYC, Intel Xeon)."]}